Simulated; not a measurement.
{"material": "amorphous SiO₂/largely crystalline HfO₂ with an oxide layer of 50% Al and 50% In", "family": "dipole layers between amorphous silica and largely crystalline hafnia", "design": {"dopant": "Al", "codopant": "In", "share": 50}, "added_cations_1e14_per_cm2": {"Al": 3.63, "In": 3.63}, "method": "Learned potentials made this structure. NEP89 quenched the two films, and PET-MAD relaxed them, and then, with every mass set to 25 u, melted the middle of the stack at 5000 K, held it at 3200 K for 4.5 ps, cooled it to 1400 K in 9 ps and then to 100 K, and relaxed it. r²SCAN at 500 eV (PAW, Γ point, dipole correction) then relaxed it for up to 12 steps, towards 0.12 eV/Å. Atoms tagged 0 stayed where the potentials put them, and those tagged 2 moved as one body. The undoped stacks' and crystalline oxides' values were calculated beforehand in the DFT code, with the same PAW files. A threshold shift is the vacuum step of a blank, which is the same stack with a layer of HfO₂, less this stack's.", "check_against_measurements": "This method missed its check: for six elements, differences between mean shifts were 0.32 V off, where 0.25 was allowed and predicting no change gives 0.44. That supports a large change's direction, and not its size. The other quantities are unchecked. Measured with Al alone, in other stacks: +40 mV for each 10¹⁴/cm² (Suarez-Segovia et al., IEEE Electron Device Letters), and +0.12 V for 0.56 nm of its oxide (Zheng et al., IEEE Transactions on Electron Devices, 2022). No measured shift was compared for In.", "limits": "There is no silicon channel, gate metal or fixed charge, and the layer was put at the interface by hand. The potentials have no explicit long-range electrostatics. PET-MAD's energies favour large dipoles more than r²SCAN's do, so it probably exaggerates differences between layers. The slab's free faces can set its gap. The melt's height is fixed by an assumed volume for each oxide, which the added thickness mostly repeats.", "note": "This is one small glass. Its step scatters from glass to glass by 0.6 to 1.2 V, depending on the layer, so only the mean of many is a prediction. A state's shares are as the DFT code divides it among the atoms, and another division would give other shares.", "zero_of_the_shifts": "The blank only adds HfO₂ to HfO₂, which should shift nothing, yet its vacuum step lies 0.26 ± 0.05 V from that of the stack with no layer, for an unknown cause. So the zero of these shifts is unsure by about that much, and those from the blank were mostly more negative than the measured ones.", "threshold_shift_of_all_cells_V": {"mean": 0.037, "standard_error": 0.075, "cells": 128, "mean_from_the_stack_with_no_layer": 0.302}, "r2SCAN": {"vacuum_step_hafnia_less_silica_eV": -1.326, "slab_gap_eV": 3.494, "highest_filled_state_shares": {"O": 0.95, "Si": 0.0, "Hf": 0.05, "Al": 0.0, "In": 0.0}, "lowest_empty_state_shares": {"O": 0.57, "Si": 0.04, "Hf": 0.06, "Al": 0.02, "In": 0.31}, "threshold_shift_V": 0.181, "largest_force_left_eV_per_angstrom": 0.12, "dopants": {"Al": {"effective_coordination_number": 4.16, "oxygen_bond_angstrom": 1.792, "share_of_its_oxygens_on_Si": 0.47, "share_of_its_oxygens_on_Hf": 0.53}, "In": {"effective_coordination_number": 4.57, "oxygen_bond_angstrom": 2.114, "share_of_its_oxygens_on_Si": 0.56, "share_of_its_oxygens_on_Hf": 0.56}}, "Si_O_Si_bridges": 39, "oxygens_on_one_Si": 19, "O_O_bonds": 0}, "structure_from_the_learned_potentials": {"cell_angstrom": [10.5, 10.5, 29.0], "elements": "O O O O O O O O O Si O O Si Si O Si Si Si O O O O O O O Si O O O O O Si O O O O O O O O O O Si Si Si O Si O O O Si O O O Si Si O O Si Si Si O Si O Si Si O O Si O Si Si O Hf O O Hf Hf Hf O O Hf Hf O O O O Hf O O O O Hf Hf Hf Hf Hf O O O O Hf Hf O O O Hf O Hf O O O Hf Hf O O Hf O O Hf O Hf O O O Hf Hf O O O O O O Hf O O O O O O O O O O Al O O In O Al O O O O In O O In Al Al In O O O", "tags": "01101110110101000101001000100111001000011100110111111101000100000100111121112212122111121122111111222112222212221121222222121221111122122212111111111111111111111111", "positions_angstrom": [[2.528, 2.356, 7.909], [2.163, 7.86, 11.228], [9.284, 0.304, 10.576], [9.384, 2.866, 5.636], [1.721, 4.534, 14.707], [7.724, 0.844, 12.541], [5.95, 6.484, 12.665], [5.701, 1.542, 8.295], [4.881, 1.913, 10.95], [2.35, 8.528, 9.736], [9.777, 0.232, 5.906], [10.008, 5.335, 12.488], [1.121, 2.605, 8.683], [6.786, 7.749, 12.084], [4.651, 5.591, 5.367], [5.046, 5.304, 8.521], [5.757, 1.38, 6.682], [10.449, 0.163, 9.468], [10.267, 6.33, 7.722], [1.027, 2.102, 14.35], [6.161, 8.542, 8.024], [0.676, 4.146, 8.527], [0.153, 8.901, 12.887], [8.3, 8.687, 6.355], [2.06, 7.514, 8.507], [2.782, 2.344, 6.291], [2.503, 9.808, 13.075], [6.246, 7.569, 5.581], [6.214, 5.723, 7.489], [8.358, 7.151, 11.886], [1.232, 9.682, 9.659], [8.796, 5.583, 11.4], [2.756, 3.814, 5.603], [6.211, 10.37, 6.207], [7.353, 2.104, 10.192], [10.495, 1.789, 7.842], [9.468, 9.701, 8.361], [2.093, 6.323, 6.198], [4.251, 1.66, 6.069], [3.909, 9.0, 9.538], [0.883, 1.606, 9.929], [6.25, 8.368, 10.695], [6.706, 8.83, 6.527], [8.045, 3.649, 6.223], [1.753, 8.457, 12.688], [8.895, 2.351, 14.625], [3.29, 5.213, 6.185], [1.75, 7.235, 13.857], [6.884, 8.925, 13.195], [4.85, 6.604, 9.446], [8.452, 1.531, 11.243], [5.513, 3.972, 9.35], [6.474, 6.512, 15.788], [7.443, 4.743, 11.481], [1.117, 7.121, 7.236], [2.31, 3.035, 14.785], [1.428, 1.684, 5.642], [7.371, 4.934, 5.395], [9.78, 4.975, 8.488], [6.938, 10.489, 13.646], [6.162, 5.963, 5.884], [6.855, 2.518, 6.246], [9.676, 9.382, 6.79], [8.59, 4.231, 7.663], [10.389, 1.69, 6.21], [5.309, 8.168, 9.372], [3.717, 4.89, 7.716], [0.492, 8.458, 6.545], [5.072, 6.671, 16.538], [9.332, 5.504, 9.918], [5.817, 2.389, 9.708], [6.537, 4.938, 12.838], [3.514, 9.15, 23.633], [10.319, 4.437, 18.375], [0.264, 5.365, 20.0], [2.971, 2.666, 16.249], [1.765, 2.75, 23.203], [1.766, 7.999, 23.201], [4.386, 1.274, 15.625], [7.017, 6.71, 23.57], [3.423, 2.52, 19.102], [3.514, 5.335, 22.103], [5.265, 7.998, 23.202], [1.718, 10.197, 18.101], [3.494, 2.34, 13.86], [1.597, 5.346, 17.71], [6.852, 5.61, 20.086], [0.019, 0.085, 22.102], [8.502, 1.026, 17.438], [8.778, 5.964, 18.307], [0.013, 3.9, 23.627], [5.264, 9.465, 21.814], [1.804, 1.216, 19.419], [5.137, 1.281, 19.349], [7.126, 4.526, 18.5], [8.786, 1.39, 19.462], [2.205, 6.393, 15.678], [3.859, 7.641, 15.74], [0.016, 6.711, 23.569], [3.516, 1.46, 23.575], [1.766, 4.214, 21.811], [5.276, 7.093, 19.526], [3.462, 9.12, 17.322], [8.768, 9.469, 21.81], [1.767, 1.488, 21.621], [8.768, 6.74, 21.615], [8.765, 2.748, 23.196], [0.016, 9.152, 23.627], [7.728, 2.333, 16.068], [7.012, 3.899, 23.622], [5.262, 1.486, 21.615], [7.016, 1.459, 23.566], [8.728, 7.543, 19.49], [1.853, 6.754, 19.434], [5.265, 6.737, 21.618], [5.468, 0.756, 13.737], [5.264, 2.749, 23.196], [8.765, 4.217, 21.808], [8.771, 1.489, 21.613], [0.015, 5.334, 22.101], [1.768, 6.736, 21.618], [7.016, 0.082, 22.1], [10.434, 0.394, 19.987], [3.515, 3.902, 23.629], [3.383, 8.044, 19.234], [7.014, 5.334, 22.101], [3.515, 0.084, 22.107], [0.276, 8.046, 19.34], [5.233, 8.0, 17.594], [8.166, 4.228, 16.658], [1.654, 7.848, 17.053], [3.543, 0.207, 20.033], [1.768, 9.463, 21.809], [8.767, 8.001, 23.198], [7.022, 0.554, 19.918], [3.515, 6.709, 23.573], [0.016, 1.46, 23.573], [5.263, 4.215, 21.807], [3.508, 5.516, 19.88], [7.016, 9.15, 23.626], [6.054, 2.882, 18.522], [5.856, 2.558, 15.747], [9.03, 8.895, 17.838], [7.661, 4.888, 14.004], [7.957, 5.659, 15.535], [5.467, 3.794, 12.93], [7.555, 10.492, 15.191], [10.053, 3.424, 13.418], [4.751, 0.368, 17.503], [4.852, 2.201, 12.666], [10.394, 9.803, 15.98], [5.442, 5.647, 17.992], [3.902, 5.383, 16.253], [6.911, 8.202, 19.711], [1.227, 10.495, 14.554], [8.684, 3.364, 19.205], [9.429, 2.725, 11.647], [9.934, 7.159, 13.625], [0.399, 9.004, 17.703], [8.713, 10.009, 16.49], [3.576, 4.204, 17.997], [0.609, 2.636, 18.565], [2.999, 10.28, 15.694], [9.511, 6.464, 15.437]]}, "structure_after_r2SCAN": {"cell_angstrom": [10.5, 10.5, 29.0], "elements": "O O O O O O O O O Si O O Si Si O Si Si Si O O O O O O O Si O O O O O Si O O O O O O O O O O Si Si Si O Si O O O Si O O O Si Si O O Si Si Si O Si O Si Si O O Si O Si Si O Hf O O Hf Hf Hf O O Hf Hf O O O O Hf O O O O Hf Hf Hf Hf Hf O O O O Hf Hf O O O Hf O Hf O O O Hf Hf O O Hf O O Hf O Hf O O O Hf Hf O O O O O O Hf O O O O O O O O O O Al O O In O Al O O O O In O O In Al Al In O O O", "tags": "01101110110101000101001000100111001000011100110111111101000100000100111121112212122111121122111111222112222212221121222222121221111122122212111111111111111111111111", "positions_angstrom": [[2.528, 2.356, 7.909], [2.151, 7.989, 11.182], [9.253, 0.397, 10.511], [9.384, 2.866, 5.636], [1.649, 4.788, 14.539], [7.673, 0.973, 12.447], [5.866, 6.635, 12.62], [5.701, 1.542, 8.295], [4.838, 1.935, 10.878], [2.337, 8.597, 9.671], [9.777, 0.232, 5.906], [9.921, 5.543, 12.432], [1.121, 2.605, 8.683], [6.696, 7.902, 12.043], [4.651, 5.591, 5.367], [5.046, 5.304, 8.521], [5.757, 1.38, 6.682], [10.431, 0.213, 9.428], [10.267, 6.33, 7.722], [0.994, 2.346, 14.245], [6.161, 8.542, 8.024], [0.676, 4.146, 8.527], [0.07, 9.127, 12.661], [8.3, 8.687, 6.355], [2.06, 7.514, 8.507], [2.782, 2.344, 6.291], [2.416, 10.048, 12.933], [6.246, 7.569, 5.581], [6.214, 5.723, 7.489], [8.26, 7.312, 11.793], [1.238, 9.755, 9.54], [8.716, 5.741, 11.337], [2.756, 3.814, 5.603], [6.211, 10.37, 6.207], [7.348, 2.214, 10.131], [10.495, 1.789, 7.842], [9.468, 9.701, 8.361], [2.093, 6.323, 6.198], [4.251, 1.66, 6.069], [3.886, 9.051, 9.434], [0.887, 1.638, 9.939], [6.155, 8.503, 10.661], [6.706, 8.83, 6.527], [8.045, 3.649, 6.223], [1.674, 8.687, 12.572], [8.901, 2.522, 14.406], [3.29, 5.213, 6.185], [1.611, 7.51, 13.78], [6.797, 9.086, 13.144], [4.853, 6.624, 9.434], [8.447, 1.644, 11.17], [5.498, 3.994, 9.348], [6.358, 6.807, 15.673], [7.38, 4.89, 11.452], [1.117, 7.121, 7.236], [2.266, 3.3, 14.657], [1.428, 1.684, 5.642], [7.371, 4.934, 5.395], [9.78, 4.975, 8.488], [6.832, 10.671, 13.54], [6.162, 5.963, 5.884], [6.855, 2.518, 6.246], [9.676, 9.382, 6.79], [8.59, 4.231, 7.663], [10.389, 1.69, 6.21], [5.269, 8.2, 9.336], [3.717, 4.89, 7.716], [0.492, 8.458, 6.545], [4.94, 7.049, 16.396], [9.288, 5.557, 9.883], [5.803, 2.416, 9.676], [6.427, 5.08, 12.771], [3.322, 9.552, 23.44], [10.07, 4.789, 18.167], [0.04, 5.741, 19.786], [2.924, 2.971, 16.12], [1.573, 3.151, 23.01], [1.574, 8.4, 23.007], [4.328, 1.568, 15.521], [6.825, 7.111, 23.376], [3.11, 2.879, 18.977], [3.322, 5.736, 21.909], [5.073, 8.399, 23.008], [1.544, 10.542, 17.913], [3.42, 2.574, 13.734], [1.378, 5.622, 17.498], [6.705, 6.039, 19.889], [-0.174, 0.486, 21.909], [8.377, 1.419, 17.238], [8.567, 6.366, 18.088], [-0.179, 4.302, 23.433], [5.072, 9.866, 21.62], [1.578, 1.556, 19.241], [4.912, 1.71, 19.203], [6.912, 4.937, 18.304], [8.652, 1.81, 19.269], [2.077, 6.638, 15.576], [3.695, 7.948, 15.614], [-0.176, 7.112, 23.376], [3.324, 1.862, 23.382], [1.574, 4.615, 21.618], [5.146, 7.563, 19.362], [3.312, 9.463, 17.177], [8.575, 9.87, 21.616], [1.575, 1.889, 21.428], [8.576, 7.141, 21.422], [8.573, 3.149, 23.002], [-0.176, 9.553, 23.434], [7.702, 2.693, 15.802], [6.82, 4.3, 23.429], [5.07, 1.887, 21.422], [6.824, 1.86, 23.373], [8.567, 7.903, 19.325], [1.67, 7.089, 19.203], [5.073, 7.138, 21.424], [5.372, 0.942, 13.628], [5.071, 3.15, 23.003], [8.572, 4.618, 21.615], [8.579, 1.89, 21.42], [-0.178, 5.735, 21.908], [1.576, 7.137, 21.424], [6.823, 0.484, 21.907], [10.234, 0.713, 19.817], [3.323, 4.303, 23.435], [3.225, 8.396, 19.07], [6.822, 5.735, 21.907], [3.323, 0.485, 21.913], [0.106, 8.399, 19.189], [5.126, 8.444, 17.397], [8.145, 4.531, 16.554], [1.51, 8.132, 16.964], [3.352, 0.577, 19.845], [1.576, 9.864, 21.616], [8.574, 8.402, 23.004], [6.834, 1.051, 19.697], [3.323, 7.11, 23.379], [-0.177, 1.861, 23.379], [5.071, 4.616, 21.613], [3.301, 5.87, 19.698], [6.824, 9.551, 23.433], [5.567, 3.46, 18.376], [5.808, 2.834, 15.584], [8.879, 9.267, 17.69], [7.471, 4.99, 14.008], [7.838, 5.954, 15.413], [5.348, 3.948, 12.751], [7.43, 10.748, 15.071], [10.095, 3.632, 13.263], [4.605, 0.728, 17.393], [4.753, 2.342, 12.553], [10.27, 10.086, 15.812], [5.264, 6.132, 17.864], [3.794, 5.692, 16.126], [6.774, 8.648, 19.561], [1.146, 10.754, 14.406], [8.371, 3.769, 19.072], [9.438, 2.838, 11.543], [9.844, 7.436, 13.473], [0.243, 9.328, 17.549], [8.599, 10.364, 16.344], [3.511, 4.535, 17.892], [0.218, 2.926, 18.449], [2.909, 10.592, 15.537], [9.37, 6.765, 15.269]]}, "run_times": ["melt and quench of 2 cells with the learned potential PET-MAD, 64 runs (164 atoms): 1,983 to 5,738 s each on 4 vCPUs (AMD EPYC, Intel Xeon).", "r²SCAN relaxation, 128 runs (164 atoms): 97 to 1,461 s each on 16 vCPUs (AMD EPYC, Intel Xeon).", "HSE06 single point, 4 runs (164 atoms): 412 to 609 s each on 16 vCPUs (AMD EPYC)."]}